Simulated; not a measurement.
{"formula": "GdIr2", "space_group": "Fd-3m", "property": "surface energy and work function", "of": {"face": "(1 1 0)", "terminations": ["GdIr, with Ir at 1.34 Å beneath it as cut", "Ir, with GdIr at 1.34 Å beneath it as cut"]}, "method": {"name": "r²SCAN on a slab", "program": "dft", "known_error": "In our r²SCAN tests on four faces of Fe and Ni, work functions were 0.25 to 1.0 eV too low, and Fe's mean surface energy matched measurement; other magnets' are untested."}, "notes": ["The slab was started in the crystal's magnetic order, and no other was tried at the face.", "The surface stress is rough: in our test on one face of a metal, it went from 0.8 to 1.9 N/m with the mesh and the thickness.", "The moments are sizes, for each element's outermost atoms, however deep those lie. Each is within a sphere whose radius is about 0.4 of its atom's shortest bond, so a change in that bond at the face changes the value by that alone.", "The cut breaks 34.6 Gd–Ir (3.14 Å), 14.8 Ir–Ir (2.67 Å) and 4.9 Gd–Gd (3.28 Å) bonds per nm², for the two new faces together.", "The slab's two sides differ, so its energy and stress are their means, and any pair of numbers is in the order of the terminations.", "The slab is bare and stoichiometric. A learned potential (PET-OMat, with Tb for Gd) chose its cut and starting positions, from which r²SCAN relaxed it, with its middle held. A reconstruction may have been missed, and no other thickness was tried.", "The values leave out spin–orbit coupling.", "The remaining notes are on the crystal's structure and ground state.", "r²SCAN can choose the wrong magnetic order in a metal."], "caution": "The crystal's structure or ground state is in some doubt; see the notes after the results.", "structure": {"origin_choice": 2, "cell": {"a": 7.565}, "sites": [["Gd", "8a", 0.125, 0.125, 0.125], ["Ir", "16d", 0.5, 0.5, 0.5]], "relaxed_in": "r²SCAN", "starting_structure": "a measured one from the Crystallography Open Database", "slab": {"atoms": 24, "thickness_A": 10.7, "surface_cell": {"a": 5.35, "b": 7.57, "gamma": 90.0}}}, "values": {"mean_surface_energy_J_per_m2": 2.25, "work_function_eV": [3.5, 4.41], "mean_tensile_surface_stress_averaged_over_directions_N_per_m": 2.2, "outer_atoms_move_out_from_slab_middle_A": [{"Ir": -0.2, "Gd": -0.1}, {"Ir": -0.14}], "moment_within_spheres_of_topmost_atoms_μB": [{"Gd": 7.15}, {"Gd": 7.07}], "their_moment_within_spheres_in_the_crystal_μB": [{"Gd": 7.11}, {"Gd": 7.11}]}, "ground_state": {"method": "r²SCAN", "program": "dft", "energy_above_hull_meV_per_atom": 0, "magnetic_order": "ferromagnetic"}, "notes_on_the_results": {"notes": ["Another cut of this face gives 2.11 J/m².", "The remaining notes are on the crystal's structure and ground state.", "Spin–orbit coupling takes the ground state's density of states at the Fermi level from 0.45 to 0.67 per eV per atom. So large a change may come from a sharp peak, and is then unreliable."]}, "run_times": {"this_property": ["The learned potential PET-OMat, first guess at the structure, which DFT may not use (6 atoms): 7 s on 4 vCPUs (Intel Xeon).", "The learned potential PET-OMat, screening and relaxations of candidate slabs, 4 runs (at most 96 atoms): from 29 s (1 face) to 92 s (7 faces) on 16 vCPUs, summing to 3.4 min.", "r²SCAN relaxation in a fixed cell, 8 runs (spin-polarised, cell with vacuum): from 64 s (18 atoms, 49 k-points, 6 steps) to 7.1 min (36 atoms, 25 k-points, 6 steps) on 16 vCPUs, summing to 22 min.", "r²SCAN single point, 11 runs (spin-polarised): from 46 s (18 atoms, 121 k-points, cell with vacuum) to 5.4 min (36 atoms, 66 k-points, cell with vacuum) on 16 vCPUs, summing to 35 min.", "r²SCAN single point, 3 runs (6 atoms, spin-polarised): from 2.3 min (1,815 k-points) to 4.6 min (2,200 k-points) on 4 vCPUs (Intel Xeon), summing to 9.6 min.", "Together these used 17 vCPU-hours.", "These runs were for 8 cuts of its faces together."]}}